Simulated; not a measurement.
{"formula": "Zr2MoO4(PO4)2", "space_group": "Pbcn", "property": "orbital make-up of the electronic states", "method": {"name": "r²SCAN, with Löwdin's projections of the states", "program": "our DFT code", "known_error": "In our tests on 61 crystals, our DFT code and VASP agreed within 0.05 eV on a centre and 1 point on a share nine times in ten, but another choice of orbitals often changes a share by 10 to 60% of itself, and typically moves a centre by 0.1 eV, or by 0.3 for an early metal's d and 0.7 for a metal's p."}, "notes": ["Our DFT code projects the states on free atoms' orbitals, made orthogonal by Löwdin's method, and our own script averages over energy, so counts and shares are approximate.", "A shell's centre is the mean energy of the middle 80% of its filled states, over all its element's atoms, and its marks are the means around their 10% and 90% points. Its count includes its share of the bonds, so a formally empty shell has one too.", "What a shell has below the lowest energy that is counted, as in the 2s bands of N, O and F, is left out, so its count can be short.", "Energies are from the valence-band top, and states are counted down to −12 eV. A shell may have gaps between its marks, so its centre is a mean and needn't be a level. Weight in a distant band can pull a mark far out, and the centre too.", "The shares of the highest filled and the lowest empty state are means over any states that are degenerate with them. Those within 0.3 eV can differ, since a flatter band nearby can outweigh that state.", "The rest of the states lies in shells that aren't named, such as most elements' outer s, or in no orbital, as between the atoms. Most metals' empty p shells aren't projected on, so their neighbours' counts and shares take in part of that weight.", "The remaining notes are on the crystal's structure and ground state.", "In a wide-gap oxide of Ti, V, Nb, Ta, Mo or W, the gap in r²SCAN is typically 0 to 15% below the measured edge of absorption, by our tests."], "values": {"filled_shells": {"Zr 4d": {"electrons_per_atom": 1.7, "centre_eV": -3.6, "lower_mark_eV": -6.6, "upper_mark_eV": -1.1}, "Mo 4d": {"electrons_per_atom": 3.4, "centre_eV": -4.11, "lower_mark_eV": -4.9, "upper_mark_eV": -3.0}, "P 3p": {"electrons_per_atom": 1.0, "centre_eV": -4.86, "lower_mark_eV": -5.8, "upper_mark_eV": -2.2}, "O 2p": {"electrons_per_atom": 4.9, "centre_eV": -2.46, "lower_mark_eV": -5.5, "upper_mark_eV": -0.4}}, "shares_within_0.3_eV_of_the_valence_band_top_percent": {"O 2p": 98, "Zr 4d": 1, "the rest": 1}, "shares_within_0.3_eV_of_the_conduction_band_bottom_percent": {"Mo 4d": 48, "O 2p": 27, "Zr 4d": 22, "the rest": 3}, "shares_of_the_highest_filled_state_percent": {"O 2p": 98, "Zr 4d": 1, "the rest": 1}, "shares_of_the_lowest_empty_state_percent": {"Mo 4d": 47, "O 2p": 25, "Zr 4d": 24, "the rest": 3}}, "structure": {"cell": {"a": 12.383, "b": 9.231, "c": 9.392}, "sites": [["Zr", "8d", 0.1301, 0.2263, 0.0473], ["Mo", "4c", 0, 0.5377, 0.25], ["P", "8d", 0.1436, 0.1164, 0.3942], ["O", "8d", 0.0284, 0.1699, 0.4173], ["O", "8d", 0.0693, 0.3514, 0.8723], ["O", "8d", 0.0935, 0.4263, 0.1609], ["O", "8d", 0.1514, 0.0457, 0.9278], ["O", "8d", 0.1762, 0.141, 0.2382], ["O", "8d", 0.2202, 0.1992, 0.493]], "relaxed_in": "r²SCAN", "starting_structure": "a calculated one from the Materials Project"}, "ground_state": {"method": "r²SCAN", "program": "our DFT code", "energy_above_hull_meV_per_atom": 0, "magnetic_order": "none"}, "run_times": {"this_property": ["Our DFT code, r²SCAN single point with density of states (68 atoms, 3×3×3 k-mesh, 180-point k-mesh for the density of states): 3.6 min on 16 vCPUs (AMD EPYC)."]}}